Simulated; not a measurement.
{"material": "Pnma Co₂Si(101) on P2₁/c La₂Si₂O₇(001)", "family": "metals on semiconductors and insulators", "design": {"substrate": "La2Si2O7", "film": "Co2Si", "fit": 1}, "method": "One abrupt interface between two stoichiometric slabs in vacuum, at 0 K, with the film strained to the substrate. Indices are on the axes of each space group's standard setting. Each crystal was relaxed beforehand in r²SCAN+rVV10 in VASP. The learned potential PET-MAD ranked its faces and endings, and with D3 chose the arrangement, and but for magnetic metals and some other magnets set the film's thinning and inner displacements and each slab's far face, which DFT holds as they are. r²SCAN+rVV10 in our DFT code (PAW, 480 eV, dipole correction) relaxed up to 6 Å on each side of the interface, and the same atoms of each slab alone, for up to three pairs of endings. The values are those of the pair with the highest work of separation less the cost of its two cuts, which is the potential's less what the bare slabs gain in DFT. Band edges are those of the unstrained bulk crystals in HSE06, plus any spin–orbit shift from r²SCAN in VASP, lined up by the atoms' potentials in each slab's middle, and followed to the interface along any field there.", "check_against_measurements": {"summary": "The barriers were compared with published measurements on 249 pairs, whatever face was measured and with a pair's two barriers related by its measured gap, and were 0.45 eV off for electrons and 0.53 for holes (root mean square), with the largest misses on wide gaps. Their differences between two substrates under one metal beat predicting none, though for electrons only narrowly without the gaps of over 5 eV, but those between two metals on one substrate didn't: they were 0.44 eV off against 0.38, though 70% of those measured at 0.2 eV or more had the right sign. The works were compared with those of 62 pairs, mostly from liquid drops on ceramics or glass and then raised by 28% (the median by which the solid metals' calculated surface energies exceed their liquids' measured surface tensions), and were 0.76 J/m² too high on average, most of all on nitrides, SiC and diamond, and their differences were worse than predicting none (1.04 against 0.54 J/m²). The dipole is unchecked. Where two metals' barriers were calculated to differ by 0.65 eV or more, the measured difference was typically a third of that, so a ranking of metals is the calculation's, and may not hold in real contacts. The 25 electron barriers that were calculated at 0.6 eV or less, with 1.5 eV or more for holes, were 0.5 eV too low on average. About a fifth of the library was added after this comparison: most of its magnets, ordered alloys and semimetals, every crystal of over 24 atoms, and those with Pr, Nd or a noble gas. Eleven electron barriers with those metals, seven of them Cr's, were then 0.77 eV off, or 0.43 without Cr on BN, which was 2.2 eV too low. Three more were stopped unfinished.", "properties": {"electron barrier": {"bar": "missed, with an error in a change of substrate of 0.63 eV, against a bar of 0.40 and 1.31 for predicting no change", "least_change_taken_as_resolved": "0.65 eV"}, "hole barrier": {"bar": "missed, with an error in a change of substrate of 0.80 eV, against a bar of 0.40 and 1.71 for predicting no change", "least_change_taken_as_resolved": "0.8 eV"}}, "failed": {"a barrier's change between two metals on one substrate": "an error of 0.44 eV, against a bar of 0.40 and 0.38 for predicting no change", "work of separation": "an error in a change of 1.04 J/m², against a bar of 0.45 and 0.54 for predicting no change"}}, "known_limit": "Against measurements of liquid metals on crystals with a gap, this method's works of separation did worse than predicting no change. They are those of ideal, clean faces, and can be many times the measured ones, above all on diamond, SiC and nitrides.", "warnings": ["Co₂Si is taken to have no magnetic order, and so has no spin here, whether or not r²SCAN would give it a moment.", "Only those faces of La₂Si₂O₇ that have small cells were tried, so it may have one of lower energy.", "Nothing tests how far the two crystals would react in time, or whether this interface could be grown. Other faces, endings or oxygen contents can give very different values."], "caution": "Some of these results are doubtful; see the notes after them.", "substrate": {"formula": "La2Si2O7", "space_group": "P2_1/c", "lattice_lengths_A": [5.424, 8.746, 14.177], "face": "(001)", "cells_in_the_ending": 1, "outer_planes_before_relaxing": "LaO₂, SiO at 0.9 Å, LaO₂ at 2.1 Å, O₂ at 2.4 Å", "on_the_relaxed_bare_face": "each element's outermost atom lies at a depth of 0.0 Å for O, 0.7 Å for La and 0.7 Å for Si", "hse06_gap_eV": 6.95, "r2scan_rvv10_gap_without_spin_orbit_coupling_eV": 5.57, "spin_orbit_coupling_included": true, "bare_ionisation_energy_eV": 7.98, "bare_electron_affinity_eV": 1.03}, "film": {"formula": "Co2Si", "space_group": "Pnma", "lattice_lengths_A": [4.798, 3.659, 6.982], "face": "(101)", "cells_in_the_ending": 1, "outer_planes_before_relaxing": "Si, Co at 0.3 Å, Co₂Si at 0.7 Å, Co at 1.2 Å", "on_the_relaxed_bare_face": "each element's outermost atom lies at a depth of 0.0 Å for Si and 0.3 Å for Co", "note": "The lattice lengths are the unstrained crystal's, and the bare levels the strained film's.", "bare_work_function_eV": 4.84}, "fit": "3 cells of Co₂Si(101) on 2 of La₂Si₂O₇(001), with [10-1] along [010], in 94.9 Å² and 240 atoms; the film is strained by +3.2% and −1.2% in the plane and −0.6% along its normal", "values": {"electron_barrier_eV": 2.82, "hole_barrier_eV": 4.13, "work_of_separation_J_per_m2": 1.45, "shortest_distance_across_A": 1.87, "interface_dipole_eV": 0.99}, "standard_errors": {}, "definitions": {"electron_barrier_eV": "The substrate's conduction edge less the Fermi level.", "hole_barrier_eV": "The Fermi level less the substrate's valence edge.", "work_of_separation_J_per_m2": "The energy to part the interface into two relaxed slabs, with the film still strained.", "shortest_distance_across_A": "The shortest distance between an atom of the substrate and one of the film.", "interface_dipole_eV": "How far joining raises the film's levels against the substrate's, from where a common vacuum level puts them."}, "search": ["the learned potential PET-MAD, with D3's dispersion, relaxed 96 placings of 6 pairs of endings, and has a work of separation of 1.46 J/m² for this one", "La₂Si₂O₇ ends, before relaxing and in one cell of its face, in LaO₂, SiO at 0.9 Å, LaO₂ at 2.1 Å, O₂ at 2.4 Å", "Co₂Si ends, before relaxing and in one cell of its face, in Si, Co at 0.3 Å, Co₂Si at 0.7 Å, Co at 1.2 Å"], "other_endings": ["in the same DFT with Co₂Si ending in Co, Co₂Si at 0.5 Å, Co at 0.9 Å, Si at 1.2 Å, which ranks 0.07 J/m² behind: electron barrier 2.83 eV, hole barrier 4.12 eV, dipole +1.06 eV and work of separation 1.48 J/m², with a bare work function of 4.92 eV for Co₂Si and Co–O nearest across (its joined cell's furthest atom, of Co, moved 0.96 Å; less sure, for a rearranged bare slab)", "in the same DFT with La₂Si₂O₇ ending in LaO, O at 0.4 Å, SiO at 1.2 Å, LaO₂ at 2.4 Å, which ranks 0.17 J/m² behind: electron barrier 3.37 eV, hole barrier 3.58 eV, dipole +1.91 eV and work of separation 1.39 J/m², with a bare ionisation energy of 6.51 eV for La₂Si₂O₇ and Co–O nearest across (its joined cell's furthest atom, of La, moved 1.00 Å)"], "bonding": "shortest distance across 1.87 Å (Si–O, the film's atom first); contacts within 1.17 times their covalent radii and 0.7 Å of both atoms' shortest: Si–O 1.1 per nm² at 1.87 Å, Co–O 6.3 per nm² at 1.92–2.06 Å, Co–Si 1.1 per nm² at 2.60 Å, Si–La 3.2 per nm² at 2.93–3.68 Å, Co–La 2.1 per nm² at 3.29–3.68 Å", "structure": {"cell_A": [[0.0, 8.746, 0.0], [-10.849, 0.0, 0.0], [0.0, 0.0, 44.8]], "symbols": "O O La Si O O La O O O Si Si O O O La O O Si La O O O O La Si O O La O O O Si Si O O O La O O Si La O O O O La Si O O La O O O Si Si O O O La O O Si La O O O O La Si O O La O O O Si Si O O O La O O Si La O O O O La Si O O La O O O Si Si O O O La O O Si La O O O O La Si O O La O O O Si Si O O O La O O Si La O O Si Co Co Co Si Co Co Si Co Co Co Si Si Co Co Co Si Co Co Si Co Co Co Si Si Co Co Co Si Co Co Si Co Co Co Si Si Co Co Co Si Co Co Si Co Co Co Si Si Co Co Co Si Co Co Si Co Co Co Si Si Co Co Co Si Co Co Si Co Co Co Si Si Co Co Co Si Co Co Si Co Co Co Si Si Co Co Co Si Co Co Si Co Co Co Si Si Co Co Co Si Co Co Si Co Co Co Si", "substrate_atoms": 132, "positions_from_the_learned_potential_A": [[-4.88, 3.92, 7.15], [-1.93, 3.25, 6.52], [-3.74, 2.15, 7.06], [-1.02, 4.22, 7.47], [-1.37, 5.78, 7.5], [-4.18, 6.98, 8.67], [-1.11, 7.54, 8.76], [-5.33, 1.23, 8.74], [-1.27, 3.62, 9.01], [-2.48, 1.24, 8.97], [-1.14, 2.06, 9.44], [-3.95, 6.64, 10.22], [-2.57, 7.35, 10.72], [-4.01, 5.08, 10.69], [-5.2, 7.45, 10.94], [-3.96, 0.93, 10.98], [-0.9, 1.91, 11.02], [-3.46, 2.87, 12.11], [-3.85, 4.43, 12.18], [-1.22, 7.08, 12.86], [-2.62, 5.11, 12.99], [-5.21, 4.67, 13.06], [-2.7, 0.29, 13.16], [-5.29, 0.74, 13.22], [-1.26, 2.7, 13.35], [-4.05, 0.06, 14.04], [-4.44, 7.25, 14.1], [-1.64, 6.43, 15.16], [-3.93, 5.32, 15.22], [-2.65, 3.1, 15.35], [-3.88, 0.69, 15.53], [-5.24, 3.02, 15.61], [-3.88, 2.23, 16.04], [-1.36, 6.52, 16.75], [-5.42, 5.73, 17.17], [-1.35, 8.06, 17.25], [-2.58, 5.65, 17.43], [-1.31, 3.43, 17.56], [-3.59, 2.32, 17.62], [-0.79, 1.5, 18.68], [-1.18, 8.68, 18.75], [-3.98, 6.04, 19.43], [-5.38, 8.01, 19.56], [-2.54, 8.45, 19.63], [-0.03, 4.08, 19.72], [-2.62, 3.64, 19.79], [-4.01, 1.67, 19.92], [-1.39, 4.33, 20.6], [-1.77, 5.89, 20.64], [-4.4, 6.5, 21.8], [-1.3, 7.88, 21.73], [-5.42, 1.23, 21.85], [-1.27, 3.73, 22.11], [-2.65, 1.41, 22.18], [-1.27, 2.18, 22.62], [-4.1, 6.57, 23.38], [-2.75, 7.41, 23.74], [-3.99, 5.12, 24.13], [-5.29, 7.55, 23.96], [-4.08, 1.06, 24.16], [-1.03, 2.0, 24.18], [-4.1, 2.96, 25.67], [-4.21, 4.62, 25.69], [-1.21, 6.43, 25.46], [-2.93, 5.17, 26.56], [-5.53, 5.4, 26.21], [-10.3, 3.92, 7.15], [-7.35, 3.25, 6.52], [-9.16, 2.15, 7.06], [-6.44, 4.22, 7.47], [-6.8, 5.78, 7.5], [-9.6, 6.98, 8.67], [-6.53, 7.54, 8.76], [-10.75, 1.23, 8.74], [-6.7, 3.62, 9.01], [-7.91, 1.24, 8.97], [-6.56, 2.06, 9.44], [-9.38, 6.64, 10.22], [-8.0, 7.35, 10.72], [-9.43, 5.08, 10.69], [-10.63, 7.45, 10.94], [-9.38, 0.93, 10.98], [-6.32, 1.91, 11.02], [-8.88, 2.87, 12.11], [-9.27, 4.43, 12.18], [-6.65, 7.08, 12.86], [-8.04, 5.11, 12.99], [-10.63, 4.67, 13.06], [-8.12, 0.29, 13.16], [-10.71, 0.74, 13.22], [-6.68, 2.7, 13.35], [-9.48, 0.06, 14.04], [-9.87, 7.25, 14.1], [-7.07, 6.43, 15.16], [-9.35, 5.32, 15.22], [-8.08, 3.1, 15.35], [-9.31, 0.69, 15.53], [-10.67, 3.02, 15.61], [-9.3, 2.23, 16.04], [-6.78, 6.52, 16.75], [-10.84, 5.73, 17.17], [-6.78, 8.06, 17.25], [-8.01, 5.65, 17.43], [-6.73, 3.43, 17.56], [-9.02, 2.32, 17.62], [-6.22, 1.5, 18.68], [-6.61, 8.68, 18.75], [-9.41, 6.04, 19.43], [-10.8, 8.01, 19.56], [-7.96, 8.45, 19.63], [-5.46, 4.08, 19.72], [-8.05, 3.64, 19.79], [-9.44, 1.67, 19.92], [-6.81, 4.28, 20.63], [-7.2, 5.84, 20.73], [-9.86, 6.64, 21.75], [-6.67, 7.81, 21.74], [-0.05, 1.36, 21.87], [-6.61, 3.61, 22.11], [-8.05, 1.35, 22.14], [-6.66, 2.05, 22.6], [-9.62, 6.85, 23.31], [-8.24, 7.62, 23.67], [-9.81, 5.56, 24.25], [-10.83, 7.82, 23.84], [-9.58, 1.23, 24.23], [-6.31, 1.72, 24.14], [-8.84, 3.21, 24.82], [-9.45, 4.5, 25.48], [-6.94, 7.17, 25.64], [-8.38, 5.29, 26.46], [-0.07, 4.48, 26.16], [-5.67, 4.51, 38.28], [-7.47, 6.19, 37.99], [-5.67, 2.2, 37.66], [-7.47, 0.23, 37.7], [-5.67, 7.62, 37.62], [-7.48, 3.91, 37.16], [-5.67, 5.66, 36.32], [-7.47, 1.86, 36.11], [-5.67, 0.46, 35.91], [-7.47, 7.37, 35.88], [-5.67, 3.2, 35.54], [-7.47, 4.98, 35.17], [-5.67, 7.36, 34.49], [-7.47, 0.39, 34.18], [-5.67, 4.99, 33.82], [-7.47, 3.09, 33.82], [-5.66, 1.72, 33.66], [-7.47, 6.72, 33.33], [-5.67, 8.44, 32.48], [-7.48, 4.7, 32.15], [-5.67, 3.32, 31.98], [-7.48, 1.44, 31.97], [-5.67, 6.04, 31.65], [-7.48, 7.8, 31.3], [-5.66, 1.45, 30.61], [-7.48, 3.26, 30.23], [-5.65, 7.8, 29.94], [-7.46, 5.89, 29.94], [-5.66, 4.56, 29.63], [-7.48, 0.84, 29.48], [-5.68, 2.54, 28.62], [-7.44, 7.6, 28.47], [-5.63, 6.19, 28.05], [-7.58, 4.2, 28.01], [-5.67, 0.26, 27.78], [-7.48, 1.84, 27.43], [-9.28, 4.51, 38.28], [-0.24, 6.19, 37.99], [-9.28, 2.2, 37.66], [-0.24, 0.23, 37.7], [-9.28, 7.62, 37.62], [-0.24, 3.91, 37.16], [-9.28, 5.66, 36.32], [-0.24, 1.86, 36.11], [-9.28, 0.46, 35.91], [-0.24, 7.37, 35.88], [-9.28, 3.2, 35.54], [-0.24, 4.98, 35.17], [-9.28, 7.36, 34.49], [-0.24, 0.39, 34.18], [-9.28, 4.99, 33.82], [-0.24, 3.09, 33.82], [-9.28, 1.72, 33.66], [-0.24, 6.72, 33.33], [-9.29, 8.44, 32.47], [-0.24, 4.69, 32.14], [-9.28, 3.32, 31.98], [-0.25, 1.43, 31.98], [-9.29, 6.02, 31.61], [-0.24, 7.77, 31.3], [-9.29, 1.44, 30.62], [-0.23, 3.22, 30.24], [-9.3, 7.79, 29.91], [-0.23, 5.93, 29.85], [-9.29, 4.57, 29.6], [-0.25, 0.76, 29.47], [-9.3, 2.47, 28.61], [-0.23, 7.56, 28.23], [-9.2, 6.26, 27.96], [-0.23, 4.13, 28.03], [-9.24, 0.23, 27.7], [-0.26, 1.73, 27.47], [-2.05, 4.51, 38.28], [-3.86, 6.19, 37.99], [-2.05, 2.2, 37.66], [-3.86, 0.23, 37.7], [-2.05, 7.62, 37.62], [-3.86, 3.91, 37.16], [-2.05, 5.66, 36.32], [-3.86, 1.86, 36.11], [-2.05, 0.46, 35.91], [-3.86, 7.37, 35.88], [-2.05, 3.2, 35.54], [-3.86, 4.98, 35.17], [-2.05, 7.36, 34.49], [-3.86, 0.39, 34.18], [-2.05, 4.99, 33.82], [-3.86, 3.09, 33.82], [-2.05, 1.72, 33.66], [-3.86, 6.72, 33.33], [-2.04, 8.45, 32.48], [-3.86, 4.7, 32.16], [-2.05, 3.32, 31.97], [-3.85, 1.43, 31.97], [-2.03, 6.03, 31.63], [-3.84, 7.86, 31.33], [-2.05, 1.45, 30.61], [-3.86, 3.23, 30.28], [-2.05, 7.8, 29.92], [-3.87, 5.96, 29.99], [-2.01, 4.54, 29.73], [-3.85, 0.84, 29.43], [-2.06, 2.48, 28.59], [-3.9, 7.6, 28.3], [-2.13, 6.22, 28.1], [-3.73, 4.3, 28.22], [-2.08, 0.2, 27.75], [-3.9, 2.11, 27.35]], "relaxed_positions_A": [[-4.88, 3.92, 7.15], [-1.93, 3.25, 6.52], [-3.74, 2.15, 7.06], [-1.02, 4.22, 7.47], [-1.37, 5.78, 7.5], [-4.18, 6.98, 8.67], [-1.11, 7.54, 8.76], [-5.33, 1.23, 8.74], [-1.27, 3.62, 9.01], [-2.48, 1.24, 8.97], [-1.14, 2.06, 9.44], [-3.95, 6.64, 10.22], [-2.57, 7.35, 10.72], [-4.01, 5.08, 10.69], [-5.2, 7.45, 10.94], [-3.96, 0.93, 10.98], [-0.9, 1.91, 11.02], [-3.46, 2.87, 12.11], [-3.85, 4.43, 12.18], [-1.22, 7.08, 12.86], [-2.62, 5.11, 12.99], [-5.21, 4.67, 13.06], [-2.7, 0.29, 13.16], [-5.29, 0.74, 13.22], [-1.26, 2.7, 13.35], [-4.05, 0.06, 14.04], [-4.44, 7.25, 14.1], [-1.64, 6.43, 15.16], [-3.93, 5.32, 15.22], [-2.65, 3.1, 15.35], [-3.88, 0.69, 15.53], [-5.24, 3.02, 15.61], [-3.88, 2.23, 16.04], [-1.36, 6.52, 16.75], [-5.42, 5.73, 17.17], [-1.35, 8.06, 17.25], [-2.58, 5.65, 17.43], [-1.31, 3.43, 17.56], [-3.59, 2.32, 17.62], [-0.79, 1.5, 18.68], [-1.18, 8.68, 18.75], [-3.98, 6.04, 19.43], [-5.38, 8.01, 19.56], [-2.54, 8.45, 19.63], [-0.03, 4.08, 19.72], [-2.62, 3.64, 19.79], [-4.01, 1.67, 19.92], [-1.39, 4.32, 20.6], [-1.78, 5.89, 20.64], [-4.42, 6.49, 21.8], [-1.31, 7.86, 21.73], [-5.43, 1.25, 21.82], [-1.27, 3.72, 22.12], [-2.67, 1.4, 22.16], [-1.28, 2.16, 22.6], [-4.11, 6.55, 23.38], [-2.74, 7.37, 23.73], [-4.01, 5.08, 24.13], [-5.31, 7.52, 23.97], [-4.08, 1.05, 24.17], [-1.05, 1.95, 24.17], [-4.07, 2.93, 25.71], [-4.21, 4.59, 25.7], [-1.2, 6.4, 25.48], [-2.94, 5.15, 26.57], [-5.55, 5.32, 26.24], [-10.3, 3.92, 7.15], [-7.35, 3.25, 6.52], [-9.16, 2.15, 7.06], [-6.44, 4.22, 7.47], [-6.8, 5.78, 7.5], [-9.6, 6.98, 8.67], [-6.53, 7.54, 8.76], [-10.75, 1.23, 8.74], [-6.7, 3.62, 9.01], [-7.91, 1.24, 8.97], [-6.56, 2.06, 9.44], [-9.38, 6.64, 10.22], [-8.0, 7.35, 10.72], [-9.43, 5.08, 10.69], [-10.63, 7.45, 10.94], [-9.38, 0.93, 10.98], [-6.32, 1.91, 11.02], [-8.88, 2.87, 12.11], [-9.27, 4.43, 12.18], [-6.65, 7.08, 12.86], [-8.04, 5.11, 12.99], [-10.63, 4.67, 13.06], [-8.12, 0.29, 13.16], [-10.71, 0.74, 13.22], [-6.68, 2.7, 13.35], [-9.48, 0.06, 14.04], [-9.87, 7.25, 14.1], [-7.07, 6.43, 15.16], [-9.35, 5.32, 15.22], [-8.08, 3.1, 15.35], [-9.31, 0.69, 15.53], [-10.67, 3.02, 15.61], [-9.3, 2.23, 16.04], [-6.78, 6.52, 16.75], [-10.84, 5.73, 17.17], [-6.78, 8.06, 17.25], [-8.01, 5.65, 17.43], [-6.73, 3.43, 17.56], [-9.02, 2.32, 17.62], [-6.22, 1.5, 18.68], [-6.61, 8.68, 18.75], [-9.41, 6.04, 19.43], [-10.8, 8.01, 19.56], [-7.96, 8.45, 19.63], [-5.46, 4.08, 19.72], [-8.05, 3.64, 19.79], [-9.44, 1.67, 19.92], [-6.81, 4.29, 20.63], [-7.21, 5.85, 20.72], [-9.91, 6.55, 21.75], [-6.64, 7.83, 21.74], [-0.06, 1.34, 21.85], [-6.62, 3.64, 22.12], [-8.05, 1.37, 22.15], [-6.65, 2.08, 22.6], [-9.62, 6.8, 23.3], [-8.25, 7.6, 23.61], [-9.73, 5.52, 24.27], [-10.83, 7.76, 23.84], [-9.6, 1.18, 24.17], [-6.27, 1.77, 24.13], [-8.87, 3.13, 24.85], [-9.46, 4.43, 25.51], [-7.0, 6.99, 25.6], [-8.39, 5.18, 26.51], [-0.08, 4.43, 26.17], [-5.67, 4.57, 38.31], [-7.48, 6.25, 38.03], [-5.67, 2.26, 37.7], [-7.48, 0.29, 37.73], [-5.67, 7.68, 37.65], [-7.48, 3.98, 37.2], [-5.67, 5.72, 36.36], [-7.48, 1.92, 36.15], [-5.67, 0.52, 35.95], [-7.48, 7.43, 35.92], [-5.67, 3.26, 35.58], [-7.48, 5.04, 35.21], [-5.67, 7.42, 34.52], [-7.48, 0.45, 34.21], [-5.67, 5.05, 33.86], [-7.48, 3.15, 33.86], [-5.67, 1.78, 33.69], [-7.48, 6.78, 33.37], [-5.68, 8.51, 32.51], [-7.48, 4.75, 32.17], [-5.67, 3.37, 32.01], [-7.48, 1.48, 32.02], [-5.68, 6.09, 31.67], [-7.48, 7.82, 31.32], [-5.66, 1.49, 30.66], [-7.48, 3.26, 30.27], [-5.65, 7.83, 29.95], [-7.47, 5.92, 29.97], [-5.67, 4.58, 29.64], [-7.47, 0.84, 29.54], [-5.66, 2.54, 28.65], [-7.44, 7.62, 28.43], [-5.65, 6.2, 28.08], [-7.59, 4.19, 28.05], [-5.65, 0.28, 27.8], [-7.47, 1.85, 27.49], [-9.28, 4.57, 38.31], [-0.24, 6.25, 38.03], [-9.28, 2.26, 37.7], [-0.24, 0.29, 37.73], [-9.28, 7.68, 37.65], [-0.25, 3.98, 37.2], [-9.29, 5.72, 36.36], [-0.24, 1.92, 36.15], [-9.29, 0.52, 35.95], [-0.24, 7.43, 35.92], [-9.28, 3.26, 35.58], [-0.24, 5.04, 35.21], [-9.28, 7.42, 34.52], [-0.24, 0.45, 34.21], [-9.29, 5.05, 33.86], [-0.24, 3.15, 33.86], [-9.28, 1.78, 33.69], [-0.24, 6.78, 33.37], [-9.29, 8.5, 32.49], [-0.24, 4.74, 32.17], [-9.28, 3.37, 32.01], [-0.25, 1.47, 32.03], [-9.3, 6.07, 31.64], [-0.25, 7.8, 31.31], [-9.29, 1.48, 30.67], [-0.23, 3.24, 30.29], [-9.29, 7.82, 29.9], [-0.23, 5.96, 29.87], [-9.3, 4.59, 29.63], [-0.25, 0.76, 29.54], [-9.32, 2.47, 28.65], [-0.24, 7.6, 28.21], [-9.21, 6.25, 28.0], [-0.24, 4.13, 28.06], [-9.23, 0.25, 27.71], [-0.27, 1.67, 27.49], [-2.05, 4.57, 38.31], [-3.86, 6.25, 38.03], [-2.05, 2.26, 37.7], [-3.86, 0.29, 37.73], [-2.05, 7.68, 37.65], [-3.86, 3.98, 37.2], [-2.05, 5.72, 36.36], [-3.86, 1.92, 36.15], [-2.05, 0.52, 35.95], [-3.86, 7.43, 35.92], [-2.05, 3.26, 35.58], [-3.86, 5.04, 35.21], [-2.05, 7.42, 34.52], [-3.86, 0.45, 34.21], [-2.05, 5.05, 33.86], [-3.86, 3.15, 33.86], [-2.05, 1.78, 33.69], [-3.86, 6.78, 33.37], [-2.04, 8.51, 32.51], [-3.86, 4.76, 32.18], [-2.05, 3.37, 32.02], [-3.86, 1.48, 32.02], [-2.03, 6.09, 31.65], [-3.85, 7.87, 31.34], [-2.05, 1.48, 30.65], [-3.86, 3.24, 30.32], [-2.07, 7.83, 29.92], [-3.87, 5.97, 30.02], [-2.01, 4.58, 29.74], [-3.86, 0.84, 29.5], [-2.04, 2.49, 28.65], [-3.9, 7.6, 28.27], [-2.12, 6.23, 28.12], [-3.73, 4.29, 28.24], [-2.15, 0.26, 27.77], [-3.88, 2.1, 27.38]], "largest_force_eV_per_A": 0.02}, "notes_on_the_results": {"warnings": ["Alone, the slab of La₂Si₂O₇ has rearranged, moving an atom of La by 2.6 Å. Its bare levels are that slab's, and the work is measured against it.", "Co₂Si relaxed to a volume 6% under that of the measured structure from which it started."]}, "run_times": ["structure search with the learned potential PET-MAD and D3 (240 atoms): 1,204 s on 16 vCPUs (AMD EPYC).", "r²SCAN+rVV10 potentials and edges of a bulk crystal in our DFT code (44 atoms): 11 s on 16 vCPUs (AMD EPYC).", "HSE06 band edges of a bulk crystal in our DFT code (44 atoms): 19 s on 60 vCPUs (AMD EPYC).", "r²SCAN+rVV10 relaxation of a slab in our DFT code, 7 runs (108 to 240 atoms): 72 to 1,168 s each on 16 vCPUs (AMD EPYC, Intel Xeon).", "r²SCAN+rVV10 single point of a slab in our DFT code, 3 runs (240 atoms): 273 to 578 s each on 60 vCPUs (AMD EPYC, Intel Xeon).", "r²SCAN+rVV10 single point of a slab in our DFT code, 4 runs (108 to 132 atoms): 122 to 537 s each on 16 vCPUs (Intel Xeon)."]}